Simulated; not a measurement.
{"film": "amorphous In–Ga–Zn oxide (In:Ga:Zn = 3:2:1)", "defect": "an oxygen vacancy", "method": "Plane-wave PAW DFT in VASP 6.6.1, with the potentials In_d, Ga_d_GW, Zn, O and H, at 450 eV, in a periodic amorphous cell of about 72 metal atoms, made self-consistent at the one k-point (¼, ¼, ¼). Each run begins with a rough one in PBEsol, which in a charged cell gives a BRMIX warning, as it starts from neutral atoms. Every run is a single point at a structure that r²SCAN relaxed in our DFT code, in a cell that a learned potential had quenched. A defect's structure is a minimum from a search about one site. It needn't be the lowest there, nor its charge the stable one. The cell has one defect for about 100 O, and a uniform background cancels any charge. Its O are matched to the perfect film's by the least movement, which also names any vacant site, and a distance from the defect is from the nearest of that site and its H. r²SCAN and LAK are meta-GGAs, and HSE06 is a screened hybrid. A shift is a core electron's binding energy, as XPS sees it, less its element's mean in the perfect cell. An initial-state shift has no hole, and is that of the depth of r²SCAN's 1s level, for the metals too. A shift with the hole comes from the cost in total energy of taking an electron from one atom's O 1s, In 3d, Ga 2p or Zn 2p shell and out of the cell, while the valence electrons relax, without spin, and the atoms and the other core electrons are held. That cost less the 1s level's depth is set against its mean over eight O, or two atoms of that metal, drawn at random from the perfect cell, and the difference is added to the initial-state shift. A defect's cell is aligned with the perfect one on the levels of the half of the atoms that lie furthest from the defect. The atoms described are any hydroxyl's O, the nearest metal to any H on metal and, where electrons are trapped, the nearby metal or pair of metals whose spheres gain most s electrons in r²SCAN. Beside an H, those must also match the metals that hold the electrons in our DFT code. If that leaves no O or no metal, the most changed one is added, which is that within 4 Å whose 1s level the defect moves most, up or down. In, Ga and Zn count as bonded to O within 2.65, 2.35 and 2.5 Å, and to H within 2.45, 2.2 and 2.25, and H to O within 1.3.", "film's_making": "The film is modelled by 8 cubic, periodic and stoichiometric cells of 174 atoms, with no surface and no hydrogen of their own. A learned potential cooled each from a melt, at 10 K/ps from 1,900 to 700 K, at no pressure. r²SCAN relaxed the cells to zero pressure, though a cube keeps a shear stress of about 1 GPa, and aged them: it put a vacancy (neutral, and +2) or a proton at each O, or a hydride beside each metal atom, relaxed, undid that and relaxed again, and kept any form that was over 0.04 eV lower with no O–O or metal–metal bond. A wider search can still find lower ones. A sputtered or ALD film isn't made so, and its structure may differ.", "known_errors": "An initial-state shift can have the wrong sign beside a defect: in our first 450 or so defects, r²SCAN's hole added 0.4 to 1.0 eV at a hydroxyl, and took 0.3 to 1.0 eV from a metal with trapped electrons, 0.2 ± 0.1 from a hydride's metal and 0.1 ± 0.2 from an O beside a vacancy. Beside a charged defect that was alone, with no free carriers, the shifts would be roughly 0.2 eV higher for each positive charge and lower for each negative one, which can be 100% of them, and that isn't added. The few drawn atoms leave the zero of the shifts with a hole unsure by about 0.04 eV, or 8% of a shift of 0.5 eV. In five defects' cells, a cutoff of 600 eV or four k-points moved r²SCAN's shifts by at most 0.01 eV, or 2% of their mean size. Between gases, such shifts were within about 5% of those of PySCF with all electrons, though each metal had only two or three gases. No larger cell was tried, and no second code has repeated a film.", "lab_check": "Against hydroxyls' measured O 1s shifts in eight crystalline hydroxides and oxyhydroxides, r²SCAN's were 14% (0.16 eV) off on average, mostly too small, which passes our bar of 25%. LAK's and HSE06's were 12% off. In amorphous InGaZnO₄, ZnGa₂O₄ and ZnAl₂O₄, seven separations of O 1s from a metal's line, less the same in that metal's own oxide, were 92% (0.23 eV) off in r²SCAN, which misses that bar, though the sources themselves scatter by 0.1 to 0.3 eV. The shifts of metal–metal bonds in GaSe and InSe had the right sign and were 33% too small, but are too few for a test. No shift at a vacancy or a hydride was checked.", "series": "XPS shifts: oxygen vacancies in amorphous In–Ga–Zn oxide (In:Ga:Zn = 3:2:1)", "cell": {"name": "cell 8, site 126", "atoms_with_no_defect": "In36 Ga24 Zn12 O102", "side_Å": 13.08, "film's_density_g/cm³": 6.15}, "charge": "+2", "metals_about_the_vacant_site_in_the_perfect_film": "InGa2", "atoms_within_4_Å_of_the_defect_or_described_below,_by_their_numbers_in_this_cell,_xyz_in_Å": "the vacant site: 0.00 0.00 0.00; O 147: -0.45 -1.10 1.79; In 15: 1.20 -1.74 0.64; Ga 50: -1.60 0.39 1.75; O 135: -1.88 1.88 0.73; O 151: 2.65 -1.18 -0.78; O 131: 0.85 2.06 2.17; O 75: -1.18 -0.04 -2.93; O 74: 2.20 -0.60 2.20; O 171: 2.63 1.78 -0.01; Ga 36: 2.41 1.23 1.69; O 93: -3.20 -0.40 1.26; O 80: 1.70 0.49 -3.12; O 97: 0.97 -3.46 -0.67; O 99: -1.32 -2.73 -2.17; In 19: 3.21 0.78 -1.73; Ga 56: 0.07 1.08 -3.60; O 170: -1.26 0.83 3.52; In 27: 0.68 -0.72 3.71; In 11: -3.72 1.31 -0.17", "atoms": [{"line": "O 1s of atom 135", "is": "the most changed O within 4 Å", "neighbours_(and_how_many_O_each_metal_has)": "Ga at 1.82 Å (4 O), In at 2.11 Å (5 O), In at 2.12 Å (6 O)", "from_the_defect_Å": 2.75, "in_the_perfect_film": "Ga at 1.88 Å (5 O), In at 2.08 Å (5 O), In at 2.10 Å (6 O)", "moved_from_there_Å": 0.1, "initial-state_shift_in_r²SCAN_eV": 0.0, "of_which_the_change_from_the_perfect_film_eV": 0.44, "shift_with_the_hole_eV": {"r²SCAN": 0.0, "LAK": 0.01, "HSE06": 0.02}}, {"line": "Ga 2p of atom 56", "is": "the most changed metal within 4 Å", "neighbours": "O at 1.80, 1.81, 1.82 and 1.84 Å; nearest metal Zn at 3.01 Å", "from_the_defect_Å": 3.75, "in_the_perfect_film": "O at 1.83, 1.84, 1.86 and 1.95 Å; nearest metal Zn at 2.87 Å", "moved_from_there_Å": 1.91, "initial-state_shift_in_r²SCAN_eV": -0.19, "of_which_the_change_from_the_perfect_film_eV": -0.5, "shift_with_the_hole_eV": {"r²SCAN": -0.08, "LAK": -0.13, "HSE06": -0.08}}], "other_atoms_within_4_Å": {"columns": "the atom (and its neighbours), its distance from the defect in Å, its initial-state shift in r²SCAN, and the change in that from the perfect film, in eV", "rows": ["O 147 (In2Ga, was In2Ga2) 2.15 0.65 0.40", "In 15 (5 O, was 6 O) 2.21 0.78 0.45", "Ga 50 (4 O, was 5 O) 2.40 0.05 0.06", "O 151 (In2Ga2) 3.00 0.11 0.26", "O 131 (In2Ga) 3.11 -0.22 0.05", "O 75 (InGa2) 3.16 0.25 0.27", "O 74 (In3Ga) 3.17 0.61 0.03", "O 171 (In2Ga) 3.17 -0.36 0.00", "Ga 36 (4 O) 3.19 -0.39 0.00", "O 93 (InGa2) 3.47 -0.28 0.26", "O 80 (InGa2, was InGa2Zn) 3.58 0.29 -0.34", "O 97 (In2Ga2) 3.65 0.65 0.18", "O 99 (InGa2) 3.73 0.27 0.18", "In 19 (6 O) 3.73 -0.07 0.03", "O 170 (In2Ga2) 3.83 0.43 0.04", "In 27 (6 O) 3.84 0.50 0.32", "In 11 (6 O) 3.94 0.05 0.14"]}, "initial-state_shifts_in_r²SCAN_of_the_cell's_101_O": {"mean_change_from_the_perfect_film_of_the_12_within_4_Å_eV": 0.15, "greatest_eV": {"here": 1.31, "at_the_same_sites_in_the_perfect_film": 1.36}, "number_over_+0.8_eV": {"here": 4, "at_the_same_sites_in_the_perfect_film": 2}}, "rough_addition_to_the_shifts_beside_the_defect_if_it_were_alone,_with_no_background_or_free_carriers,_as_a_point_charge_in_the_film's_calculated_static_permittivity_eV": 0.37, "mean_seconds_for_one_hole_on_16_vCPUs,_with_the_last_two_starting_from_r²SCAN's_orbitals": {"the start in PBEsol": 257, "r²SCAN": 420, "LAK": 477, "HSE06": 2878}, "run_times": ["r²SCAN ground state, with core levels and field gradients, in VASP, 2 runs (173 to 174 atoms): 581 to 703 s each on 16 vCPUs (Intel Xeon).", "single points with a core hole in r²SCAN, then LAK, then HSE06, in VASP, 2 runs (173 atoms): 3,743 to 4,324 s each on 16 vCPUs (AMD EPYC, Intel Xeon).", "LAK ground state, with core levels and field gradients, in VASP (173 atoms): 724 s on 16 vCPUs (AMD EPYC).", "HSE06 ground state, with core levels and field gradients, in VASP (173 atoms): 3,053 s on 16 vCPUs (Intel Xeon)."]}